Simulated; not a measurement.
{"formula": "Sb2OS2", "space_group": "C2/m", "property": "infrared spectrum", "method": {"name": "r²SCAN+rVV10, from the harmonic vibrations at Γ and the Born charges, with the response to a field in r²SCAN", "program": "dft", "known_error": "In our tests of r²SCAN on 200 measured infrared and Raman lines of 41 crystals, half of the frequencies were within 1.6% and nine in ten within 7%, soft ones worst, but no intensity was compared with a measurement."}, "notes": ["By symmetry, the optical modes are 10Ag + 5Bg, seen in Raman spectra alone; and 4Au + 8Bu, seen in infrared spectra alone.", "Only a few kinds of bond are examined in naming a mode's motion, so it may also stretch others.", "The lines are at their harmonic, transverse frequencies, and a negative one is imaginary. Stability away from Γ wasn't calculated. Intensities are areas, averaged over directions and for a mole of the formula as it's written. A relative one has the largest as 100, and is null where symmetry forbids the line. Brackets give the direction of the field that is absorbed. Only the main shares of the kinetic energy are given.", "The values leave out spin–orbit coupling.", "The remaining notes are on the crystal's structure and ground state.", "The gap in r²SCAN+rVV10 is typically 20 to 30% too narrow, by our tests."], "caution": "Some of these results are doubtful; see the notes after them.", "structure": {"cell": {"a": 10.997, "b": 4.037, "c": 10.12, "beta": 102.22}, "sites": [["Sb", "4i", 0.1164, 0, 0.3825], ["Sb", "4i", 0.1961, 0, 0.8669], ["O", "4i", 0.258, 0, 0.0702], ["S", "4i", 0.3424, 0, 0.4144], ["S", "4i", 0.4018, 0, 0.7997]], "relaxed_in": "r²SCAN+rVV10", "starting_structure": "a calculated one from the Materials Project"}, "values": {"infrared_active_lines": 12, "strongest_line_cm-1": 566, "its_intensity_km_per_mol": 1000, "total_intensity_km_per_mol": 4738, "highest_polar_longitudinal_frequency_cm-1": 625, "lines": [{"frequency_cm-1": -10, "symmetry": "Bg", "relative_intensity": null, "raman_active": true, "kinetic_energy": "Sb 99%"}, {"frequency_cm-1": 7, "symmetry": "Au (∥ b)", "relative_intensity": 51, "raman_active": false, "kinetic_energy": "Sb 88%"}, {"frequency_cm-1": 57, "symmetry": "Bu (⊥ b)", "relative_intensity": 0, "raman_active": false, "kinetic_energy": "Sb 80%"}, {"frequency_cm-1": 60, "symmetry": "Ag", "relative_intensity": null, "raman_active": true, "kinetic_energy": "Sb 77%, S 20%"}, {"frequency_cm-1": 91, "symmetry": "Bu (⊥ b)", "relative_intensity": 4, "raman_active": false, "kinetic_energy": "Sb 74%, S 25%"}, {"frequency_cm-1": 97, "symmetry": "Ag", "relative_intensity": null, "raman_active": true, "kinetic_energy": "Sb 82%, S 17%"}, {"frequency_cm-1": 98, "symmetry": "Au (∥ b)", "relative_intensity": 99, "raman_active": false, "kinetic_energy": "S 70%, Sb 30%"}, {"frequency_cm-1": 106, "symmetry": "Bg", "relative_intensity": null, "raman_active": true, "kinetic_energy": "Sb 99%"}, {"frequency_cm-1": 124, "symmetry": "Ag", "relative_intensity": null, "raman_active": true, "kinetic_energy": "Sb 84%, S 16%"}, {"frequency_cm-1": 179, "symmetry": "Bg", "relative_intensity": null, "raman_active": true, "kinetic_energy": "S 99%"}, {"frequency_cm-1": 188, "symmetry": "Bu (⊥ b)", "relative_intensity": 26, "raman_active": false, "kinetic_energy": "S 52%, Sb 27%, O 21%"}, {"frequency_cm-1": 191, "symmetry": "Ag", "relative_intensity": null, "raman_active": true, "kinetic_energy": "S 83%"}, {"frequency_cm-1": 205, "symmetry": "Au (∥ b)", "relative_intensity": 15, "raman_active": false, "kinetic_energy": "S 96%"}, {"frequency_cm-1": 208, "symmetry": "Ag", "relative_intensity": null, "raman_active": true, "kinetic_energy": "O 54%, Sb 41%"}, {"frequency_cm-1": 210, "symmetry": "Bu (⊥ b)", "relative_intensity": 18, "raman_active": false, "kinetic_energy": "S 84%"}, {"frequency_cm-1": 212, "symmetry": "Bg", "relative_intensity": null, "raman_active": true, "kinetic_energy": "S 98%"}, {"frequency_cm-1": 217, "symmetry": "Ag", "relative_intensity": null, "raman_active": true, "kinetic_energy": "S 39%, Sb 38%, O 23%"}, {"frequency_cm-1": 252, "symmetry": "Ag", "relative_intensity": null, "raman_active": true, "kinetic_energy": "S 46%, Sb 44%"}, {"frequency_cm-1": 282, "symmetry": "Bu (⊥ b)", "relative_intensity": 13, "raman_active": false, "kinetic_energy": "S 62%, O 36%"}, {"frequency_cm-1": 300, "symmetry": "Bu (⊥ b)", "relative_intensity": 16, "raman_active": false, "kinetic_energy": "S 47%, O 32%, Sb 22%"}, {"frequency_cm-1": 309, "symmetry": "Au (∥ b)", "relative_intensity": 99, "raman_active": false, "kinetic_energy": "O 88%", "motion": "stretches Sb–O"}, {"frequency_cm-1": 313, "symmetry": "Ag", "relative_intensity": null, "raman_active": true, "kinetic_energy": "S 86%"}, {"frequency_cm-1": 329, "symmetry": "Ag", "relative_intensity": null, "raman_active": true, "kinetic_energy": "S 89%"}, {"frequency_cm-1": 332, "symmetry": "Bu (⊥ b)", "relative_intensity": 33, "raman_active": false, "kinetic_energy": "S 78%, Sb 21%"}, {"frequency_cm-1": 566, "symmetry": "Bu (⊥ b)", "relative_intensity": 100, "raman_active": false, "kinetic_energy": "O 87%", "motion": "stretches Sb–O"}, {"frequency_cm-1": 585, "symmetry": "Ag", "relative_intensity": null, "raman_active": true, "kinetic_energy": "O 99%", "motion": "stretches Sb–O"}, {"frequency_cm-1": 629, "symmetry": "Bg", "relative_intensity": null, "raman_active": true, "kinetic_energy": "O 100%", "motion": "stretches Sb–O"}]}, "ground_state": {"method": "r²SCAN+rVV10", "program": "dft", "energy_above_hull_meV_per_atom": 0, "magnetic_order": "none"}, "notes_on_the_results": {"notes": ["The second strongest line, at 98 cm⁻¹, is 99% as strong as the strongest, so a small error could make them change places.", "The Born charges, as means over directions and each element's atoms, are 4.15 for Sb, −3.21 for O and −2.54 for S. A line's dipole needn't follow from the mean Born charges, since their principal values run from 2.37 to 6.62 for Sb, from −4.73 to −0.72 for O and from −3.64 to −1.33 for S.", "The polar mode at 7 cm⁻¹ is so soft that a small error in the forces would move it far.", "The lowest vibration at Γ, at 10i cm⁻¹, is too near zero to tell whether the crystal would distort."]}, "run_times": {"this_property": ["r²SCAN+rVV10 finite-difference Γ-point phonons with their ground state (10 atoms, 80 k-points): 74 s on 16 vCPUs (Intel Xeon).", "r²SCAN DFPT permittivity and Born charges with their ground state (10 atoms, 80 k-points, further k-points of its own for the field's response): 27 s on 16 vCPUs (AMD EPYC).", "Together these used 27 vCPU-minutes."]}}